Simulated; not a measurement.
{"formula": "CaO", "space_group": "Fm-3m", "property": "a calculation that gave no result", "of": {"calculation": "a search for hops in a learned potential", "settings": {"ion": "O", "by": "interstitial"}}, "method": {"name": "a search for hops in a learned potential, for the crystal as relaxed in r²SCAN", "program": "UPET 0.3.1, and the DFT code"}, "notes": ["The remaining notes are on the crystal's structure and ground state.", "The gap in r²SCAN is typically 20 to 30% too narrow, by our tests."], "caution": "Some of these results are doubtful; see the notes after them.", "structure": {"cell": {"a": 4.795}, "sites": [["Ca", "4a", 0, 0, 0], ["O", "4b", 0.5, 0.5, 0.5]], "relaxed_in": "r²SCAN", "starting_structure": "a measured one from the Crystallography Open Database"}, "ground_state": {"method": "r²SCAN", "program": "dft", "energy_above_hull_meV_per_atom": 0, "magnetic_order": "none"}, "notes_on_the_results": {"notes": ["No barrier is given for interstitial O, since the search in the learned potential failed to reach the saddle of a hop that may decide the barrier, and a second search, in PET-OMat, gave no sound path either. So DFT had no sound path to calculate. The search ran in the learned potential PET-MAD, in a supercell of 54 atoms that repeats every 10.2 Å, with the crystal's lattice held. The interstitial and its saddles were then relaxed again in a cell of 324 atoms (17.6 Å), whose energies are given. The potential has no notion of charge. The interstitial is at (0.39, 0.39, 0.50), with 4 Ca at 2.17 to 2.42 Å and 1 O at 1.43 Å. Energies are counted from the interstitial's lowest form. The lowest hops are one of 0.72 Å along ⟨110⟩, with its saddle at 0.14 eV; one of 3.80 Å, at 1.12 eV; one of 3.09 Å, at 1.13 eV; one in which 2 atoms move together, by 3.46 and 2.67 Å, at 1.13 eV; another of 3.80 Å, at 1.13 eV. Of 19 candidate hops, 7 were followed to a saddle. As the potential relaxes them, without DFT, the hops that it followed to a saddle cross the crystal in all three directions at 1.12 eV, which is at best an upper limit. That figure doesn't count as a value. As the potential relaxes it, a form of the interstitial has equivalent places 0.7 Å apart, which the search counts as one. No saddle was sought for the step between them, so if the path needs that step, the barrier may be higher. Halfway along, and roughly relaxed by the potential in the smaller cell, one hop whose saddle wasn't reached lies at 0.30 eV. The search broke down there, so that is no result. Its band had its highest image at 20.61 eV when given up, which is no result either. The search was then repeated with PET-OMat as the potential. As the potential relaxes them, without DFT, the hops that it followed to a saddle cross the crystal in all three directions at 0.93 eV, which is at best an upper limit. That figure doesn't count as a value. As the potential relaxes it, a form of the interstitial has equivalent places 0.7 Å apart, which the search counts as one. No saddle was sought for the step between them, so if the path needs that step, the barrier may be higher. Halfway along, and roughly relaxed by the potential in the smaller cell, one hop whose saddle wasn't reached lies at 0.83 eV. The search broke down there, so that is no result. Its band had its highest image at 1.04 eV when given up, which is no result either. Every barrier, place, length and energy here, but the perfect crystal's, comes from structures that the learned potential relaxed and DFT didn't. Fixed settings of the search for hops, unless a run says otherwise: BFGS relaxes the defect's forms to 0.015 eV/Å or for 150 steps, whichever comes first. A band starts with 5 to 9 images between its ends, and has springs of 1 eV/Å² and the improved tangent. FIRE moves it to 0.3 eV/Å or for 25 steps, and then, with its top image climbing and looser limits for the others, to 0.04 eV/Å or for 80 steps. A band that passes a resting place is split there. A top image that hasn't settled is then moved on its own, by BFGS. A hop is given up if its ends relax to other places, if over 0.12 eV/Å is left on its top image, or if an atom jumps over 2.2 Å between images. In a larger cell BFGS relaxes each form and saddle to 0.01 eV/Å or for 110 steps, with a saddle kept from moving along its band. Any band still running 120 minutes into the search is stopped, and so is any relaxation at 180 minutes. Within one search, any second potential only recalculates the energies, with no atom moved, and its figures aren't given here.", "In hindsight, the atoms don't move in step in the hop whose moves are 3.46 and 2.67 Å, though they're said to move together. At the top of its path, at least one of them has under a third of the fastest one's pace, for the length of its move."]}, "run_times": {"this_calculation": ["The learned potential PET-MAD, relaxations and nudged elastic bands for an interstitial's hops (55 atoms, at least 7 paths, minima and saddles relaxed again with 325 atoms): 36 min on 16 vCPUs (AMD EPYC).", "The learned potential PET-OMat, relaxations and nudged elastic bands for an interstitial's hops (55 atoms, at least 5 paths, minima and saddles relaxed again with 325 atoms): 12 min on 16 vCPUs (AMD EPYC).", "Together these used 13 vCPU-hours."]}}